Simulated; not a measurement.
{"subject": "Diffusion of one Cu adatom on one layer of pseudomorphic Co on Rh(111)", "series": ["Adatoms on one layer of pseudomorphic Co on Rh(111), in which the adatom changes", "Cu adatoms on Rh(111), with a pseudomorphic cap beneath them, in which the cap changes"], "substrate": "The cell has Co₁₆Rh₄₈ and one adatom, in 10.69 × 10.69 Å at 60°, and is 22.1 Å high. It was cut from the fcc crystal (a = 3.780 Å in PBEsol), with close-packed rows along x, and its lowest 32 atoms are held. The added element's arrangement is a chosen model, begun on the sites that continue the metal's own stacking, and wasn't compared with others, such as mixed, clustered or misfitted ones. In PBEsol the slab's moments of over 0.3 μB are all parallel. The clean slab was relaxed in each semilocal method, also from one random shake, which found nothing lower by over 0.02 eV. No other reconstruction was tried, whatever the real face does.", "method": {"PBEsol": "Plane-wave PAW in the DFT code, with a cutoff of 420 eV (the middle of a smooth one), 3 × 3 k-points centred on Γ, Gaussian smearing of 0.15 eV extrapolated to zero, and a dipole correction. Spin is collinear, with a free moment. Each site and saddle is converged to 0.03 eV/Å on DFT's own forces, and each saddle's DFT curvature along its path is negative or nearly zero, unless a doubt says otherwise. Forces had an SCF tolerance of 1e-6 eV an atom, which is looser than the default. Each energy had the default, and the program's search for lower electronic states. In a magnetic slab that search keeps the order of the slab's moments.", "r²SCAN+rVV10": "Converged in the same way at its own lattice constant (+0.2%), with a cutoff of 510 eV. PBEsol's points didn't give its barriers, so it had a search of its own, from those paths.", "RPBE": "Converged in the same way at its own lattice constant (+1.9%), with a cutoff of 420 eV. Its points began at PBEsol's, and it had no search of its own for other sites or paths.", "search": "The learned potential PET-OMat-S v1.0.0 and then PET-MAD-S v1.6.0, corrected to this case's 37 PBEsol points, proposed the structures. From 6 unlike places it found 2 sites and traced 1 path between sites, and 4 exchanges with one surface atom, of which DFT followed the lowest if it came within about 0.6 eV of the hops. Every energy here is DFT's, but which sites a saddle joins, and the stability of each point in other directions, rest on that corrected potential.", "left_out": "The energies have no zero-point or thermal part, and no spin–orbit coupling. The cell is neutral, and the surface has no defects but those named."}, "known_errors": ["No measurement on a strained, capped, alloyed or partly covered metal was compared. Against 87 measured barriers on flat faces, mostly of metals, r²SCAN+rVV10's median error is 26% (0.08 eV), more often too high than too low, which misses our mark of 20%. Between cases that share an adatom or a substrate and differ by over 0.1 eV, it has the right order in 169 of 186 pairs, with a mean error of 47% of the mean difference. The measurements have errors too, and those of different laboratories sometimes differ severalfold. On the 67 that all three have, the median errors are 25% in r²SCAN+rVV10, 26% in PBEsol and 19% in RPBE.", "Against 26 measured adsorption energies of metal atoms, nearly all on metals, r²SCAN+rVV10's median error is 26% (0.53 eV; always guessing the measured median gives 15%), and it binds too strongly in 21. That misses our mark of 10%.", "A harder search from other starts, begun on another potential, was made for 24 random cases of this sort. It changed none of 31 barriers by over 0.03 eV, and 2 more had a value in only one of the searches. Rearranged structures are only met by chance, and it met one over 0.1 eV below the usual search's lowest in 1 of those cases. In one its lowest site was 1.6 eV (20%) higher.", "In 15 random cases on flat metals, two more layers with a finer k-mesh and more vacuum changed barriers by a mean of 0.01 eV (2% of their mean size) and at most 0.03 eV, and adsorption energies by a mean of 0.04 eV (1% or less of their mean size) and at most 0.14 eV. In 1 case the larger cell gave no barrier. In one more the two cells' lowest sites were unlike structures, 2.8 eV apart.", "In 11 random cases on flat metals, a wider cell changed barriers by a mean of 0.01 eV (3% of their mean size) and at most 0.07 eV, and adsorption energies by a mean of 0.04 eV (1% of their mean size) and at most 0.11 eV. In one more the two cells' lowest sites were unlike structures, 1.1 eV apart."], "meanings": "An adsorption energy is from the clean slab and the free atom, and is negative where the atom binds. A barrier for hopping is the highest saddle on the lowest route that was found from the adatom's lowest site to a copy of it, less that site's energy. A structure counts as rearranged, and not as a site, if an atom of the slab has left its place, or if the adatom lies over 2 Å below where it would touch the slab from above (by covalent radii). In an exchange the adatom takes a surface atom's place, and that atom becomes the adatom. Its barrier also counts from the lowest site.", "doubts": ["Some of these results are doubtful; see the notes after them."], "energies_eV": {"barrier for hopping, in the easiest direction": {"PBEsol": 0.1, "r²SCAN+rVV10": 0.019, "RPBE": 0.073}, "barrier for exchange with a surface atom": {"PBEsol": 0.562, "r²SCAN+rVV10": 0.603, "RPBE": 0.756}, "adsorption energy": {"PBEsol": -3.574, "r²SCAN+rVV10": -3.444, "RPBE": -2.684}}, "agreement_between_methods": ["The barrier for hopping spans 0.081 eV among these 3 methods, or 127% of their mean size.", "The adsorption energy spans 0.890 eV among these 3 methods, or 28% of their mean size.", "Of the easiest hop and exchange, the easiest hop is lower in PBEsol, r²SCAN+rVV10 and RPBE.", "They agree on the sign of each energy that more than one of them gives."], "rates_per_second": {"about": "At 25, 100, 250 and 400 °C, for crossing one copy of that saddle from the site that its barrier counts from, by transition-state theory with no tunnelling or recrossing. Every method takes PBEsol's prefactors, which treat the adatom alone, on a held slab, as a quantum harmonic oscillator. The prefactors haven't been checked against measurements, and an error of 0.1 eV in a barrier changes a rate 49-fold at 25 °C and 5.6-fold at 400 °C.", "hopping, in the easiest direction": {"prefactor": "2.5e12, 2.5e12, 2.5e12, 2.5e12 (from vibrations of 3.3, 3.4 and 5.0 THz at the site, and 4.1 and 5.4 THz across the saddle)", "note": "The barrier is under 3 kT from 25 °C in r²SCAN+rVV10 and RPBE, and from 250 °C in PBEsol. The motion is then no longer by separate hops, and the rate is only a scale.", "PBEsol": "5.1e10, 1.1e11, 2.7e11, 4.5e11", "r²SCAN+rVV10": "1.2e12, 1.4e12, 1.7e12, 1.8e12", "RPBE": "1.5e11, 2.6e11, 5.0e11, 7.2e11", "fastest_over_slowest": "23, 12, 6, 4"}, "exchange with a surface atom": {"prefactor": "2.5e12, 2.5e12, 2.5e12, 2.5e12 (assumed to be that for hopping in the easiest direction, so these rates may be tenfold off or more)", "PBEsol": "8.0e2, 6.5e4, 9.7e6, 1.6e8", "r²SCAN+rVV10": "1.6e2, 1.8e4, 3.9e6, 7.7e7", "RPBE": "4.2e-1, 1.6e2, 1.3e5, 5.5e6", "fastest_over_slowest": "1.9e3, 4.2e2, 74, 28"}}, "routes_in_PBEsol": {"barrier for hopping, in the easiest direction": "Routes of this height span the whole plane. On the corrected potential one of them has 2 moves, of 1.5 and 1.5 Å, and advances by (-2.7, 0.0) Å.", "barrier for exchange with a surface atom": "On the corrected potential the Co atom that is pushed out ends 3.4 Å from where the adatom was."}, "sites_and_saddles_in_PBEsol": {"lowest site": {"place": "an hcp hollow (above an atom of the second layer)", "nearest_neighbours_A": "3 Co at 2.34", "height_over_the_clean_slab's_outermost_atom_A": 1.58, "most_displaced_atom_of_the_slab": "Co, by 0.20 Å", "adatom's_Bader_charge_e": -0.08, "adatom's_Hirshfeld_moment_muB_along_the_top_layer's": 0.13, "change_in_the_work_function_eV": -0.11, "atoms_around_the_adatom_A": "Cu 0.00 0.00 0.00; Co -1.51 0.87 -1.56; Co 0.00 -1.74 -1.56; Co 1.51 0.87 -1.56; Co -2.66 -1.54 -1.56; Co 0.00 3.08 -1.56; Co 2.67 -1.54 -1.56; Rh 0.00 0.00 -3.51"}, "saddle of the hop": {"energy_over_the_lowest_site_eV": 0.1, "place": "a bridge", "nearest_neighbours_A": "2 Co at 2.29", "height_over_the_clean_slab's_outermost_atom_A": 1.68, "most_displaced_atom_of_the_slab": "Co, by 0.19 Å", "adatom's_Bader_charge_e": -0.07, "adatom's_Hirshfeld_moment_muB_along_the_top_layer's": 0.09, "change_in_the_work_function_eV": -0.18, "adatom's_rough_share_of_the_motion_along_the_path": 0.95, "atoms_around_the_adatom_A": "Cu 0.00 0.00 0.00; Co 0.78 -1.31 -1.70; Co -0.75 1.33 -1.70; Co -1.91 -1.10 -1.65; Co 1.97 1.14 -1.64; Rh 0.69 0.40 -3.65; Co -3.31 1.19 -1.68; Co -0.63 -3.46 -1.68; Co 3.38 -1.15 -1.68; Co 0.70 3.50 -1.68; Rh -1.97 0.41 -3.67; Rh -0.63 -1.91 -3.68"}, "saddle of the exchange": {"energy_over_the_lowest_site_eV": 0.562, "nearest_neighbours_A": "3 Co at 2.21", "height_over_the_clean_slab's_outermost_atom_A": 0.55, "most_displaced_atom_of_the_slab": "Co, by 0.63 Å", "adatom's_Bader_charge_e": -0.1, "adatom's_Hirshfeld_moment_muB_along_the_top_layer's": 0.12, "change_in_the_work_function_eV": 0.18, "adatom's_rough_share_of_the_motion_along_the_path": 0.73, "atoms_around_the_adatom_A": "Cu 0.00 0.00 0.00; Co -1.87 -1.08 -0.45; Co 1.88 -1.08 -0.45; Co 0.00 2.16 -0.46; Rh 0.00 -1.53 -2.44; Rh -1.32 0.77 -2.44; Rh 1.33 0.77 -2.44; Co 0.00 -3.11 -0.51; Co -2.70 1.56 -0.51; Co 2.70 1.56 -0.51; Rh -2.69 -1.55 -2.61; Rh 2.69 -1.55 -2.61; Rh 0.00 3.11 -2.61"}, "end of the exchange": {"nearest_neighbours_A": "1 Co at 2.31, 2 Co at 2.49, 2 Rh at 2.54, 1 Co at 2.72, 1 Co at 2.73, 1 Rh at 2.73", "height_over_the_clean_slab's_outermost_atom_A": 0.1, "most_displaced_atom_of_the_slab": "Co, by 2.05 Å, with its neighbours 2 Co at 2.15, 1 Cu at 2.31 Å", "place": "in the place of the atom that it pushed out", "adatom's_Bader_charge_e": -0.09, "adatom's_Hirshfeld_moment_muB_along_the_top_layer's": 0.1, "change_in_the_work_function_eV": -0.01, "atoms_around_the_adatom_A": "Cu 0.00 0.00 0.00; Co -1.86 -1.07 0.86; Co 1.07 2.24 -0.10; Co 2.48 -0.19 -0.10; Rh 1.06 -0.95 -2.10; Rh -0.29 1.40 -2.10; Co -1.63 2.18 -0.09; Co 1.08 -2.50 -0.09; Rh -1.63 -0.94 -1.97; Co -3.39 0.09 -0.09; Co -1.62 -2.98 -0.09; Rh 2.38 1.37 -2.08; Rh -0.26 -3.25 -2.11; Rh -2.95 1.40 -2.11"}, "other site 1": {"energy_over_the_lowest_site_eV": 0.019, "place": "an fcc hollow (above no atom of the second layer)", "nearest_neighbours_A": "3 Co at 2.35", "height_over_the_clean_slab's_outermost_atom_A": 1.64, "most_displaced_atom_of_the_slab": "Co, by 0.15 Å", "adatom's_Bader_charge_e": -0.09, "adatom's_Hirshfeld_moment_muB_along_the_top_layer's": 0.08, "change_in_the_work_function_eV": -0.15, "atoms_around_the_adatom_A": "Cu 0.00 0.00 0.00; Co -1.46 -0.85 -1.63; Co 0.00 1.69 -1.63; Co 1.47 -0.85 -1.63; Co 0.00 -3.06 -1.62; Co -2.65 1.53 -1.62; Co 2.65 1.53 -1.62; Rh 0.00 -1.54 -3.61; Rh -1.33 0.77 -3.61; Rh 1.33 0.77 -3.61"}}, "in_the_other_searches": {"r²SCAN+rVV10": {"lowest site": {"place": "an fcc hollow (above no atom of the second layer)", "nearest_neighbours_A": "2 Co at 2.34, 1 Co at 2.39", "size_of_the_adatom's_moment_muB": 0.1}, "saddle of the easiest hop": {"place": "a bridge", "nearest_neighbours_A": "2 Co at 2.31, 1 Co at 2.59, 1 Co at 2.74", "size_of_the_adatom's_moment_muB": 0.09}}}, "clean_surface": {"work_function_eV": {"PBEsol": 4.93, "r²SCAN+rVV10": 4.7, "RPBE": 4.53}, "top_layer's_d_band_centre_from_the_Fermi_level_eV": {"PBEsol": {"Co": -1.33}}, "largest_Hirshfeld_moment_of_an_atom_muB": {"PBEsol": 1.87, "r²SCAN+rVV10": 2.09, "RPBE": 1.96}}, "free_atom": {"moment_muB": {"PBEsol": 1.0, "r²SCAN+rVV10": 1.0, "RPBE": 1.0}}, "notes_on_the_results": {"doubts": ["The search in r²SCAN+rVV10 ended with a site or path that DFT hadn't converged and that might change a barrier.", "In r²SCAN+rVV10 the routes are those of an earlier round of the search. The last round's corrected potential lost one of them, or put its site or top at a point that DFT hadn't converged, within 0.1 eV.", "r²SCAN+rVV10 converged on a lower minimum than the one given, which the search's last paths don't include, so it may have missed a lower site.", "The search met a structure in which the atom has gone beneath the surface, or displaced or reacted with its atoms, and which is 0.12 eV lower in r²SCAN+rVV10. So any barriers are those of a metastable adatom, and the barrier to that structure, which wasn't calculated, may be lower."]}, "run_times": ["r²SCAN+rVV10 relaxation of a bulk metal in the DFT code (1 atoms): 9 s on 8 vCPUs (AMD EPYC).", "r²SCAN+rVV10 relaxation of a clean slab (64 atoms): 2,576 s on 16 vCPUs (AMD EPYC).", "PBEsol relaxation of a bulk metal in the DFT code (1 atoms): 8 s on 8 vCPUs (AMD EPYC).", "PBEsol relaxation of a clean slab, 2 runs (64 atoms): 68 to 389 s each on 16 vCPUs (AMD EPYC).", "search for sites and paths on the learned potential PET-OMat-S v1.0.0 (65 atoms): 71 s on 8 vCPUs (Intel Xeon).", "PBEsol single points that steer the search in the DFT code, 8 runs (65 atoms): 81 to 270 s each on 16 vCPUs (AMD EPYC, AMD EPYC 9755, Intel Xeon).", "search for sites and paths on the learned potential PET-MAD-S v1.6.0, corrected to the DFT points so far, 7 runs (65 atoms): 197 to 778 s each on 8 vCPUs (AMD EPYC, Intel Xeon).", "PBEsol points that settle a minimum, and its search for lower states, in the DFT code, 4 runs (65 atoms): 183 to 1,029 s each on 16 vCPUs (AMD EPYC, AMD EPYC 9755, Intel Xeon 6975P-C).", "PBEsol points that settle a saddle, and its search for lower states, in the DFT code, 2 runs (65 atoms): 428 to 625 s each on 16 vCPUs (Intel Xeon).", "PBEsol single point of a clean slab, with the search for lower states, in the DFT code (64 atoms): 314 s on 16 vCPUs (AMD EPYC).", "PBEsol states of a free atom in the DFT code (1 atoms): 11 s on 8 vCPUs (AMD EPYC).", "PBEsol single points for the adatom's vibrations in the DFT code, 2 runs (65 atoms): 310 to 529 s each on 16 vCPUs (Intel Xeon).", "r²SCAN+rVV10 single point of a clean slab, with the search for lower states, in the DFT code (64 atoms): 1,077 s on 16 vCPUs (AMD EPYC).", "r²SCAN+rVV10 states of a free atom in the DFT code (1 atoms): 30 s on 8 vCPUs (AMD EPYC).", "r²SCAN+rVV10 points that settle a minimum, and its search for lower states, in the DFT code, 15 runs (65 atoms): 1,505 to 6,561 s each on 16 vCPUs (AMD EPYC, AMD EPYC 9755, Intel Xeon, Intel Xeon 6975P-C).", "r²SCAN+rVV10 points that settle a saddle, and its search for lower states, in the DFT code, 26 runs (65 atoms): 1,263 to 23,457 s each on 16 vCPUs (AMD EPYC, AMD EPYC 9755, Intel Xeon, Intel Xeon 6975P-C).", "r²SCAN+rVV10 single points that steer the search in the DFT code, 16 runs (65 atoms): 297 to 1,762 s each on 16 vCPUs (AMD EPYC, AMD EPYC 9755, Intel Xeon, Intel Xeon 6975P-C).", "search for sites and paths on the learned potential PET-OMat-S v1.0.0, corrected to the DFT points so far, 24 runs (65 atoms): 350 to 1,193 s each on 8 vCPUs (AMD EPYC, Intel Xeon).", "r²SCAN+rVV10 single points that steer the search in the DFT code, 6 runs (65 atoms): 16 to 36 s each on one H100.", "r²SCAN+rVV10 points that settle a minimum, and its search for lower states, in the DFT code, 8 runs (65 atoms): 64 to 134 s each on one H100.", "r²SCAN+rVV10 points that settle a saddle, and its search for lower states, in the DFT code, 28 runs (65 atoms): 77 to 718 s each on one H100.", "search for sites and paths on the learned potential PET-OMat-S v1.0.0, corrected to the DFT points so far, 2 runs (65 atoms): 541 to 603 s each on 16 vCPUs (Intel Xeon).", "RPBE relaxation of a bulk metal in the DFT code (1 atoms): 8 s on 8 vCPUs (AMD EPYC).", "RPBE relaxation of a clean slab, 2 runs (64 atoms): 121 to 280 s each on 16 vCPUs (AMD EPYC, Intel Xeon).", "RPBE single point of a clean slab, with the search for lower states, in the DFT code (64 atoms): 278 s on 16 vCPUs (AMD EPYC).", "RPBE states of a free atom in the DFT code (1 atoms): 11 s on 8 vCPUs (AMD EPYC).", "RPBE points that settle a minimum, and its search for lower states, in the DFT code, 2 runs (65 atoms): 418 to 439 s each on 16 vCPUs (AMD EPYC, Intel Xeon).", "RPBE points that settle a saddle, and its search for lower states, in the DFT code, 2 runs (65 atoms): 476 to 850 s each on 16 vCPUs (Intel Xeon 6975P-C).", "PBEsol points that settle a minimum, and its search for lower states, in the DFT code (65 atoms): 44 s on one H100.", "RPBE points that settle a minimum, and its search for lower states, in the DFT code (65 atoms): 47 s on one H100."]}